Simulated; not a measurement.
{"formula": "Pt2InBi", "space_group": "P-6m2", "property": "relaxed structure and formation energy", "method": {"name": "r²SCAN", "program": "dft", "known_error": "On compounds other than oxides and halides in our tests, it missed measured formation enthalpies by 0.06 eV per atom and volumes by 1.6% on average. Its competing phases and elements may have used any of our builds. Put on one zero, their energies agreed within 0.13 meV per atom in nine of ten, but about one magnetic run in fifty ended in another state."}, "notes": ["A learned potential took the relaxation's first steps, and DFT finished it. No distortion of lower symmetry was looked for, except any that an order of spins or orbitals brings, so the crystal may be unstable against one.", "The values with spin–orbit coupling rest on a further run, with no atom moved. All the others leave it out. In our tests on four compounds of Pb, formation energies lay 0.12 eV per atom below measured enthalpies on average without the coupling, and 0.03 below with it.", "The hull is built from a list of measured and predicted phases of these elements, in the same method. Most of those were relaxed by a learned potential and then loosely by DFT, which in a few left the potential's cell as it was.", "In our tests the cohesive energies of 22 transition metals missed by 0.4 eV per atom on average, and a compound carries its elements' errors in proportion.", "Without spin–orbit coupling, which lowers free atoms of Tl, Pb, Bi and Po, the cohesive energy is too high.", "The states at the Fermi level are averaged over about 0.1 eV.", "The formation energy is relative to fcc Pt, tetragonal In and rhombohedral Bi.", "Our list of phases has no other structure of this formula, so none was compared."], "structure": {"cell": {"a": 4.247, "c": 5.517}, "sites": [["Pt", "2g", 0, 0, 0.2444], ["In", "1c", "1/3", "2/3", 0], ["Bi", "1f", "2/3", "1/3", 0.5]], "relaxed_in": "r²SCAN", "before_relaxation": {"source": "a calculated one, made by putting other elements into a structure from the Materials Project or the Crystallography Open Database and relaxing it with the learned potential PET-OMat", "space_group": "P-6m2", "cell": {"a": 4.3, "c": 5.543}, "sites": [["Pt", "2g", 0, 0, 0.2438], ["In", "1c", "1/3", "2/3", 0], ["Bi", "1f", "2/3", "1/3", 0.5]]}}, "values": {"formation_energy_eV_per_atom": -0.458, "energy_above_hull_meV_per_atom": 10, "cohesive_energy_eV_per_atom": 4.47, "band_gap_eV": 0.0, "states_at_fermi_level_per_eV_per_atom": 0.4, "unenhanced_sommerfeld_coefficient_mJ_per_K2_per_mol_of_atoms": 0.95, "density_g_per_cm3": 13.75, "volume_Å3_per_atom": 21.55, "magnetic_order": "none", "formation_energy_with_spin_orbit_eV_per_atom": -0.374, "band_gap_with_spin_orbit_eV": 0.0, "states_at_fermi_level_with_spin_orbit_per_eV_per_atom": 0.46, "dimensions_of_bonding": 3, "is_polar": false, "nearest_neighbours_Å": {"Pt–Pt": 2.7, "Pt–In": 2.8, "Pt–Bi": 2.83}, "neighbours": {"Pt": "2 Pt at 2.70 and 2.82 Å, 3 In at 2.80 Å and 3 Bi at 2.83 Å", "In": "6 Pt at 2.80 Å", "Bi": "6 Pt at 2.83 Å"}, "shortest_distances_of_other_pairs_Å": {"In–Bi": 3.69}, "lowest_mixture_of_other_formulas": [{"formula": "Pt3In2", "space_group": "P6_3/mmc", "share_of_atoms": 0.625, "formation_energy_eV_per_atom": -0.583, "structure_is_from": "the Materials Project"}, {"formula": "PtBi2", "space_group": "Pbca", "share_of_atoms": 0.375, "formation_energy_eV_per_atom": -0.276, "structure_is_from": "the Materials Project"}], "energy_above_that_mixture_meV_per_atom": 10}, "notes_on_the_results": {"notes": ["The relaxed crystal is itself among the listed phases, one from OQMD.", "No lower state came from starting with parallel spins."]}, "run_times": {"relaxation_and_ground_state": ["The learned potential PET-MAD, first guess at the structure, which DFT may not use (4 atoms): 14 s on 4 vCPUs (Intel Xeon).", "r²SCAN single point, 4 runs (4 atoms): from 5 s (108 k-points, spin-polarised) to 13 s (567 k-points, spin-polarised, light settings) on 4 vCPUs, summing to 33 s.", "r²SCAN relaxation (4 atoms, 567 k-points, 4 steps): 6 s on 4 vCPUs (Intel Xeon 6975P-C).", "r²SCAN relaxation (4 atoms, 3,072 k-points, 5 steps): 8 s on 16 vCPUs (AMD EPYC).", "r²SCAN single point with band energies (4 atoms, 567 k-points, bands at 218 k-points): 12 s on 4 vCPUs (Intel Xeon 6975P-C).", "r²SCAN single point with density of states (4 atoms, 2,156 k-points): 26 s on 4 vCPUs (Intel Xeon).", "r²SCAN+SOC single point with density of states (4 atoms, 2,156 k-points): 36 s on 4 vCPUs (Intel Xeon 6975P-C).", "Together these used 11 vCPU-minutes."]}}